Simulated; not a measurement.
{"formula": "Bi3Mn2Sb3O14", "space_group": "R-3m", "property": "refractive index and optical absorption", "method": {"name": "r²SCAN+U by independent particles, moved to HSE06's gap, without excitons, local fields, phonons or spin–orbit coupling", "program": "dft", "known_error": "We have no test on magnets, and in our tests on 54 other crystals with direct gaps over 1.2 eV, it missed the refractive index measured below the gap by 3% on average."}, "notes": ["In a magnet one shift for all transitions is crude, and those within an ion's own shell, which colour many such crystals, are missing. If p, d or f levels of Bi and Sb form a band edge, spin–orbit coupling mixes them, which can brighten a weak or forbidden transition, though not one that parity forbids, and can shrink the spread between polarisations.", "The onsets share the error of HSE06's gap. In our tests on 44 magnetic insulators of 3d metals, HSE06 missed the measured gap, mostly an edge of absorption, by 0.7 eV on average, and was usually too wide.", "Coordinates of k are in the reciprocal axes of the conventional cell.", "The remaining notes are on the crystal's structure and ground state.", "In our tests on oxides of divalent Mn or Ni, the gap in r²SCAN with a U was mostly too narrow, by up to 1.8 eV.", "With spin–orbit coupling a gap in r²SCAN+U is usually too narrow, so it needn't be nearer the real one than the gap without.", "r²SCAN+U can choose the wrong magnetic order, or give one to a crystal that really has none."], "caution": "Some of these results are doubtful; see the notes after them.", "structure": {"cell": {"a": 7.469, "c": 17.813}, "sites": [["Bi", "9d", 0.5, 0, 0.5], ["Mn", "3a", 0, 0, 0], ["Mn", "3b", 0, 0, 0.5], ["Sb", "9e", 0.5, 0, 0], ["O", "6c", 0, 0, 0.1132], ["O", "18h", 0.1329, 0.8671, 0.6841], ["O", "18h", 0.148, 0.852, 0.4422]], "relaxed_in": "r²SCAN+U (U = 1.7 eV on Mn)", "starting_structure": "a calculated one from the Materials Project"}, "values": {"refractive_index_at_long_wavelengths": 2.19, "electronic_permittivity": 4.81, "refractive_index_at_589_nm": 2.27, "refractive_index_at_589_nm_by_polarisation": {"across c": 2.28, "along c": 2.26}, "birefringence_at_long_wavelengths": 0.016, "birefringence_at_589_nm": 0.027, "abbe_number": 18, "onset_of_direct_absorption_at_1_per_μm_eV": 2.92, "onset_above_band_gap_eV": 0.25, "onset_of_direct_absorption_at_10_per_μm_eV": 4.33, "direct_absorption_at_589_nm_per_μm": 0, "efficiency_of_an_ideal_solar_cell_0.5_μm_thick_by_direct_absorption_percent": 4.8}, "ground_state": {"method": "r²SCAN+U", "program": "dft", "energy_above_hull_meV_per_atom": 0, "magnetic_order": "ferrimagnetic"}, "notes_on_the_results": {"notes": ["Every transition is moved up by 0.83 eV, which makes the least direct gap 2.87 eV, as in HSE06. The band gap in HSE06 is 2.67 eV, and without phonons nothing is absorbed between the two.", "The transition across r²SCAN+U's least direct gap, at the zone-boundary point k = (0, 0, 1.5), is weak: its Kane energy 2|p|²/m is 0.82 eV, as a mean over polarisations (1.2 across c and 0.00 along c). That is summed over the 2 transitions within about 0.03 eV of the lowest. The first transition at that point whose mean Kane energy is 1 eV or more lies 1.31 eV higher.", "Some polarisation reaches 1 per μm at 2.90 eV, and at 3.09 eV all of them do, a spread of 0.19 eV. By axis, it is first reached at 2.90 eV across c and 3.09 eV along c.", "Up to 10 eV, the mean ε₂, smoothed by 0.1 eV, has a peak of 6.8 at 7.1 eV.", "Sunlight (AM1.5G) offers 4.3 mA/cm² above the band gap of 2.67 eV, of which a film 500 nm thick on a mirror, with no reflection at its front, absorbs 2.2 by direct transitions. With only the radiative loss of a perfect absorber with that gap, a film's efficiency would be 4.8%.", "Spin–orbit coupling, which is left out, narrows the band gap by an estimated 0.38 eV, and may move the onsets by as much. The Abbe number would be lower, with the edge so near to blue light. A solar cell's efficiency could be far from this one."]}, "run_times": {"this_property": ["HSE06 single point with band energies (22 atoms, 3×3×3 k-mesh, bands at 3 k-points, spin-polarised): 52 s on 16 vCPUs (AMD EPYC).", "r²SCAN+U single point with independent-particle optics (22 atoms, 6×6×6 k-mesh, 176 bands, k·p interpolation between the k-points, spin-polarised): 48 s on 16 vCPUs (AMD EPYC).", "r²SCAN+U single point with independent-particle optics (22 atoms, 6×6×6 k-mesh, 1 k-point for the optics, 41 empty bands, spin-polarised): 39 s on 16 vCPUs (AMD EPYC).", "Together these used 37 vCPU-minutes."]}}